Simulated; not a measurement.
{"formula": "LiSc3Br8", "space_group": "R-3m", "property": "magnetic ground state among collinear orders", "method": {"name": "r²SCAN+rVV10", "program": "dft", "known_error": "On oxides and halides that come out as metals without a U in our tests, it told rightly whether a magnet has a net moment or is an antiferromagnet in 25 of 44, and gave moments to 32 of 38 that have no magnetic order. Its competing phases and elements may have used any of our builds. Put on one zero, their energies agreed within 0.13 meV per atom in nine of ten, but about one magnetic run in fifty ended in another state."}, "notes": ["The moments are spins alone, and a site's is that within a sphere whose radius is about 0.4 of its atom's shortest bond.", "The polarisation is averaged over about 0.1 eV.", "Without a U, r²SCAN+rVV10 can turn an insulating oxide or halide with moments into a metal.", "r²SCAN+rVV10 can give a metal moments that are too large, or that the real one lacks, and can choose the wrong order."], "caution": "Some of these results are doubtful; see the notes after them.", "values": {"magnetic_order": "ferromagnetic", "kind_of_order_is_decided_in_this_method": false, "net_moment_μB_per_formula_unit": 2.0, "magnetisation_T": 0.073, "site_moments_μB": {"Sc": 0.44}, "spin_polarisation_at_fermi_level_percent": 100, "whole_band_gap_of_the_insulating_spin_eV": 3.88, "list_of_orders": [{"order": "parallel spins", "energy_meV_per_magnetic_atom": 0}, {"order": "spins opposed in none of the Sc–Sc pairs at 3.81 Å and all at 6.74 Å", "energy_meV_per_magnetic_atom": 0.9}, {"order": "spins opposed in 1/3 of the Sc–Sc pairs at 3.81 Å and 1/3 at 6.74 Å", "energy_meV_per_magnetic_atom": 27}, {"order": "spins opposed in 1/3 of the Sc–Sc pairs at 3.81 Å and 1/6 at 6.74 Å", "energy_meV_per_magnetic_atom": 28}, {"order": "spins opposed in all of the Sc–Sc pairs at 3.81 Å and none at 6.74 Å (0.4 μB on only 2/3 of the Sc)", "energy_meV_per_magnetic_atom": 44}]}, "structure": {"cell": {"a": 7.621, "c": 19.126}, "sites": [["Li", "3a", 0, 0, 0], ["Sc", "9e", 0.5, 0, 0], ["Br", "6c", 0, 0, 0.2484], ["Br", "18h", 0.1666, 0.8334, 0.0812]], "relaxed_in": "r²SCAN+rVV10", "starting_structure": "a calculated one from the Alexandria database"}, "ground_state": {"method": "r²SCAN+rVV10", "program": "dft", "energy_above_hull_meV_per_atom": 0}, "notes_on_the_results": {"notes": ["By their coarse meshes of k-points, the list's energies can be several meV off.", "The crystal's relaxation began in space group C2/m with 12 atoms in the primitive cell, and ended within 0.03 Å of the higher symmetry of space group R-3m.", "The magnetic order is undecided, since the lowest states are too close to rank with confidence. One of them has opposed spins and no net moment, and the values are for another.", "No state is clearly lower than this one, of those found from 14 collinear starts. The list's distances and energies, per Sc, are from rougher runs with fewer k-points, on the structure relaxed from parallel spins. With the two compared states relaxed and with the full k-points, the best other state lies 0.3 meV per Sc lower. That is so slight that parallel spins are shown by convention. The list leaves out further states, from +45 up.", "It is a half-metal, with its gap in the minority spin."]}}